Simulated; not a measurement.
{"formula": "ZrTa2Tc3", "space_group": "P4/mmm", "property": "electric field gradients and quadrupole couplings", "method": {"name": "r²SCAN", "program": "dft", "known_error": "In our tests on 74 crystals, 83 quadrupole couplings of various elements lay typically 10% from the measured ones, and within 25% four times in five, though small ones can be far off."}, "notes": ["Spin–orbit coupling is left out, which can move the gradients at and beside Ta. In our tests it moved some heavy elements' by next to nothing, and Bi's in Bi₂Se₃ by over half."], "caution": "Some of these results are doubtful; see the notes after them.", "values": {"sites": null}, "structure": {"cell": {"a": 3.197, "c": 9.657}, "sites": [["Zr", "1a", 0, 0, 0], ["Ta", "2g", 0, 0, 0.335], ["Tc", "1d", 0.5, 0.5, 0.5], ["Tc", "2h", 0.5, 0.5, 0.1766]], "relaxed_in": "r²SCAN", "starting_structure": "a calculated one from the Open Quantum Materials Database"}, "ground_state": {"method": "r²SCAN", "program": "dft", "energy_above_hull_meV_per_atom": 0, "magnetic_order": "none"}, "notes_on_the_results": {"notes": ["The gradients are for atoms at rest. Vzz is the tensor's principal value of largest size, in 10²¹ V/m², and η its asymmetry. C_Q is the size of eQVzz/h, for ¹⁸¹Ta, which has spin 7/2 and Q = +3170 mb (Stone, IAEA, INDC(NDS)-0833, 2021). A site's number counts its element's sites in the structure's order. None is given as a value, since a gradient at Ta didn't settle.", "The gradient at Ta didn't settle, since its Vzz of about −0.11 changes by 0.10 on a coarser mesh of k-points.", "Vzz at other sites: Zr −1.14, Tc1 −1.81, Tc2 +1.88.", "At another element's site that isn't called unsure, a coarser mesh of k-points may change the gradient by up to a quarter, or by 0.04 × 10²¹ V/m² where it is small."]}, "run_times": {"this_property": ["r²SCAN single point with electric field gradients (6 atoms, 3,888 k-points): 6 s on 16 vCPUs (AMD EPYC).", "r²SCAN single point with electric field gradients (6 atoms, 1,960 k-points): 28 s on 4 vCPUs (Intel Xeon).", "Together these used 3.5 vCPU-minutes."]}}